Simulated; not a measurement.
{"formula": "Ag2In2TeS3", "space_group": "C2", "property": "relaxed structure and formation energy", "method": {"name": "r²SCAN+rVV10", "program": "dft", "known_error": "On compounds with a large volume per atom in our tests, it missed measured formation enthalpies by 0.06 eV per atom and volumes by 1.7% on average. Its competing phases and elements may have used any of our builds. Put on one zero, their energies agreed within 0.13 meV per atom in nine of ten, but about one magnetic run in fifty ended in another state."}, "notes": ["A learned potential took the relaxation's first steps, and DFT finished it. No distortion of lower symmetry was looked for, except any that an order of spins or orbitals brings, so the crystal may be unstable against one.", "The values with spin–orbit coupling rest on a further run, with no atom moved. All the others leave it out.", "The hull is built from a list of measured and predicted phases of these elements, in the same method. Most of those were relaxed by a learned potential and then loosely by DFT, which in a few left the potential's cell as it was.", "In our tests the cohesive energies of 22 transition metals missed by 0.4 eV per atom on average, and a compound carries its elements' errors in proportion.", "A label such as S1 counts that element's sites, in the structure's order.", "The formation energy is relative to fcc Ag, fcc In, trigonal Te and orthorhombic S₈.", "Our list of phases has no other structure of this formula, so none was compared.", "r²SCAN+rVV10 puts Cu's and Ag's filled d levels too high, so such a compound's gap is typically 0.6 to 1.1 eV too narrow, and can close."], "structure": {"cell": {"a": 13.012, "b": 5.93, "c": 6.091, "beta": 116.75}, "sites": [["Ag", "4c", 0.1423, 0, 0.8636], ["In", "4c", 0.1276, 0.4635, 0.3885], ["Te", "2a", 0, 0.7439, 0], ["S", "2b", 0, 0.2295, 0.5], ["S", "4c", 0.2488, 0.2185, 0.2667]], "relaxed_in": "r²SCAN+rVV10", "before_relaxation": {"source": "a calculated one, made by putting other elements into a structure from the Materials Project or the Crystallography Open Database and relaxing it with the learned potential PET-OMat", "space_group": "C2", "cell": {"a": 13.199, "b": 6.037, "c": 6.153, "beta": 116.61}, "sites": [["Ag", "4c", 0.1387, 0, 0.8624], ["In", "4c", 0.129, 0.4662, 0.391], ["Te", "2a", 0, 0.7435, 0], ["S", "2b", 0, 0.2329, 0.5], ["S", "4c", 0.2489, 0.2226, 0.2638]]}}, "values": {"formation_energy_eV_per_atom": -0.48, "energy_above_hull_meV_per_atom": 43, "cohesive_energy_eV_per_atom": 3.4, "band_gap_eV": 0.73, "gap_is_direct": true, "least_direct_gap_eV": 0.73, "density_g_per_cm3": 5.29, "volume_Å3_per_atom": 26.23, "magnetic_order": "none", "formation_energy_with_spin_orbit_eV_per_atom": -0.477, "band_gap_with_spin_orbit_eV": 0.7, "least_direct_gap_with_spin_orbit_eV": 0.7, "dimensions_of_bonding": 3, "is_polar": true, "nearest_neighbours_Å": {"In–S": 2.48, "Ag–S": 2.54, "In–Te": 2.75}, "neighbours": {"Ag": "3 S (1 at 2.54, 1 at 2.55 and 1 at 2.56 Å) and 1 Te at 2.79 Å [AgS₃Te, with angles of 98 to 120°]", "In": "3 S (1 at 2.48, 1 at 2.49 and 1 at 2.50 Å) and 1 Te at 2.75 Å [InS₃Te tetrahedron]", "Te": "2 In at 2.75 Å and 2 Ag at 2.79 Å", "S1": "2 In at 2.48 Å and 2 Ag at 2.55 Å", "S2": "2 In at 2.49 and 2.50 Å and 2 Ag at 2.54 and 2.56 Å"}, "shortest_distances_of_other_pairs_Å": {"Ag–Ag": 3.9, "Ag–In": 3.93}, "lowest_mixture_of_other_formulas": [{"formula": "AgIn5S8", "space_group": "F-43m", "share_of_atoms": 0.656, "formation_energy_eV_per_atom": -0.731, "structure_is_from": "the Materials Project"}, {"formula": "Ag2Te", "space_group": "P2_1/c", "share_of_atoms": 0.281, "formation_energy_eV_per_atom": -0.081, "structure_is_from": "the Materials Project"}, {"formula": "AgInTe2", "space_group": "I-42d", "share_of_atoms": 0.062, "formation_energy_eV_per_atom": -0.325, "structure_is_from": "the Materials Project"}], "energy_above_that_mixture_meV_per_atom": 43}, "notes_on_the_results": {"notes": ["Through its 1 Te and 3 S, Ag shares corners with 4 Ag (Ag–S/Te–Ag 100 to 115°) and 8 In. Through its 1 Te and 3 S, In shares corners with 8 Ag and 4 In (In–S/Te–In 106 to 112°).", "No moments survive from a start with parallel spins.", "The band gap is direct, at Γ."]}, "run_times": {"relaxation_and_ground_state": ["The learned potential PET-MAD, first guess at the structure, which DFT may not use (8 atoms): 12 s on 4 vCPUs (AMD EPYC).", "r²SCAN+rVV10 single point, 3 runs (8 atoms): from 10 s (60 k-points) to 23 s (200 k-points) on 4 vCPUs (AMD EPYC), summing to 52 s.", "r²SCAN+rVV10 single point (8 atoms, 240 k-points): 10 s on 16 vCPUs (AMD EPYC).", "r²SCAN+rVV10 relaxation (8 atoms, 96 k-points, 6 steps): 14 s on 16 vCPUs (AMD EPYC).", "r²SCAN+rVV10 single point with band energies (8 atoms, 120 k-points, bands at 194 k-points): 14 s on 16 vCPUs (AMD EPYC).", "r²SCAN+rVV10 single point with band energies (8 atoms, 120 k-points, bands at 5 k-points): 14 s on 4 vCPUs (AMD EPYC).", "r²SCAN+rVV10+SOC single point with band energies (8 atoms, 60 k-points, bands at 10 k-points): 13 s on 16 vCPUs (AMD EPYC).", "Together these used 19 vCPU-minutes."]}}